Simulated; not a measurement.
{"formula": "CaGeO3", "space_group": "I4_1/a", "property": "point defect", "of": {"defect": "O vacancy", "site": ["O", "16f", 0.0677, 0.3332, 0.0331]}, "method": {"name": "HSE06 supercell at one k-point, with the atoms held where r²SCAN left them after a search in PBEsol, and corrected for its size", "program": "VASP 6.6.1, with our DFT code for the band gap and the permittivities, and pydefect 0.10.1 for the correction", "known_error": "Seven anion vacancies' levels were 0.5 eV from measured ones on average."}, "notes": ["Only the nearest neighbours are listed, so longer bonds may be left out.", "The remaining notes are on the crystal's structure and ground state.", "The measured crystal that matches it was made under high pressure, and may be only metastable at normal pressure.", "The gap in r²SCAN is typically 20 to 30% too narrow, by our tests."], "caution": "Some of these results are doubtful; see the notes after them.", "values": {"host_band_gap_eV": 4.58, "stable_charges": [2, 0], "further_charges_may_be_stable": true, "transition_levels": [{"charges": "+2/0", "above_valence_band_eV": 2.86, "below_conduction_band_eV": 1.71}]}, "structure": {"origin_choice": 2, "cell": {"a": 12.519, "c": 12.363}, "sites": [["Ca", "8c", 0, 0, 0], ["Ca", "8e", 0, 0.25, 0.373], ["Ca", "16f", 0.1244, 0.0034, 0.2473], ["Ge", "4a", 0, 0.25, 0.125], ["Ge", "4b", 0, 0.25, 0.625], ["Ge", "8d", 0, 0, 0.5], ["Ge", "16f", 0.1266, 0.0148, 0.7429], ["O", "16f", 0.0305, 0.0666, 0.8292], ["O", "16f", 0.0406, 0.1468, 0.5346], ["O", "16f", 0.0423, 0.4569, 0.3606], ["O", "16f", 0.0677, 0.3332, 0.0331], ["O", "16f", 0.1391, 0.4739, 0.5563], ["O", "16f", 0.1717, 0.0384, 0.0503]], "relaxed_in": "r²SCAN", "starting_structure": "a measured one from the Crystallography Open Database"}, "ground_state": {"method": "r²SCAN", "program": "our DFT code", "energy_above_hull_meV_per_atom": 0, "magnetic_order": "none"}, "notes_on_the_results": {"notes": ["Charges from +2 to 0 were calculated, in a supercell of 80 atoms whose images lie 10.8 Å apart. There, at one mean-value k-point, away from Γ, VASP relaxed eight defect structures with PBEsol, and then, with r²SCAN, the best at each charge that the defect held. A relaxation stops, often at its first step in the second functional, once it is predicted to gain under 4 meV more in the first or 8 meV in the second, and that gain is counted. One that runs out of steps may have up to 50 meV left. The size correction (after Kumagai and Oba) uses a static permittivity of 10.0 to 10.4 by axis. Of three sites it is on the one that is lowest at a charge of +2, by 0.23 and 0.82 eV in PBEsol. Its other charges were started only there, and on another site its levels may differ. Of the six sites that O has, only three were calculated.", "VASP then ran HSE06 on three of the defect's structures and on the perfect cell, with the atoms held. Those are the states that were stable in r²SCAN or might become so, and the hybrid hasn't tested any other charge. The valence-band top is the perfect cell's highest level, moved by r²SCAN's step from its k-point to the true top, and the gap of 4.6 eV is HSE06's by our DFT code.", "As the Fermi level rises through the gap, the defect's charge goes from +2 to 0. (+2/0) lies 2.86 eV above the valence-band top and 1.71 eV below the conduction-band bottom. It takes more than one electron at once (negative U), and there the charge +1 lies 0.22 eV higher. No negative state was found to be stable in the gap.", "Counting from the valence-band top, the study from r²SCAN's energies, in the same gap, has (+2/0) at 2.75 eV.", "At a charge of +2, one Ge atom nearby moves 1.0 Å away from the site, and then has 4 O at 1.73 to 1.94 Å. At a charge of 0, its nearest Ge (at first 1.76 Å away) moves about 0.3 Å inwards.", "No run was made at a negative charge, since the search stops where PBEsol shows no level of the defect's own for more electrons, so such a state isn't ruled out.", "HSE06 often makes so wide a gap too narrow, by a few tenths of an eV or, in the widest, by over 2 eV, so levels may lie further from one edge or both than is given, and one just inside the true gap may be missed."]}, "run_times": {"this_property": ["Our DFT code, r²SCAN single point (80 atoms, 16 k-points): 16 s on 16 vCPUs (AMD EPYC).", "Our DFT code, HSE06 single point (80 atoms, 4 k-points): 3.2 min on 32 vCPUs (AMD EPYC).", "Our DFT code, r²SCAN single point with band energies (80 atoms, 3×3×3 k-mesh, bands at 4 k-points): 24 s on 16 vCPUs (AMD EPYC).", "Our DFT code, r²SCAN DFPT Γ-point phonons, permittivity and Born charges with their ground state (80 atoms, 16 k-points, further k-points of its own for the field's response): 5.7 min on 16 vCPUs (AMD EPYC).", "pydefect, finite-size charge corrections, 10 runs: 2 to 3 s each on 4 vCPUs, summing to 22 s.", "Its runs, timed or not, include those on the perfect crystal, and the semilocal search for the defect's structures."]}}